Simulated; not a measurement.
{"material": "amorphous Sc₀.₉B₀.₁O₁.₅ on GaSb", "family": "amorphous insulators on silicon, germanium and other cubic channels", "design": {"channel": "GaSb", "host": "Sc", "guest": "B", "share": 0.1, "nitrogen": 0}, "what": "one periodic stack of amorphous Sc₀.₉B₀.₁O₁.₅ and GaSb(001), with two interfaces", "formula": "Ga48Sc59B7O111Sb40", "method": "A stack is periodic, with two abrupt interfaces on GaSb(001), and has no native oxide, interlayer, hydrogen or fixed charge. Both of the channel's faces end in Ga. The insulator has just enough extra anions to take the electrons of the faces' cut bonds. The insulator was melted and quenched between the faces by the learned potential PET-MAD, with every mass set to 25 u, under restraints that keep the channel whole, its back bonds free of anions, the anions apart and the film unpolarised. Then r²SCAN relaxed it for up to about eight steps at one k-point, with the channel's inner planes held, and lined up the two sides by the potentials at their atoms. The insulator's edges are medians over 6 cells of the glass alone, which PET-MAD quenched and r²SCAN relaxed. They are from PBE0 with 1/ε∞ of exact exchange, in one snapshot of PET-MAD's zero-point and 300 K vibrations. The channel's edges are HSE06's at r²SCAN's lattice, with the valence edge raised as spin–orbit coupling raises r²SCAN's. The code is our DFT code, but for the channel's lattice and spin–orbit shift and the glass's ε∞, which are VASP's.", "check_against_measurements": {"summary": "This method failed its check, against internal photoemission from one group on 12 channels and photoemission from seven groups on silicon. Between channels, a change in the insulator's conduction edge over the channel's valence edge was 0.68 eV off (root mean square), where 0.5 was allowed and predicting no change gives 0.70. A change of insulator was 0.69 eV off for electrons, against 0.64, and 0.87 for holes, against 0.92. Without silica, both were about twice as far off as predicting no change. Against internal photoemission, the conduction edges of insulators other than silica lay 0.5 eV too low on silicon, on average, and 0.5 eV too high on germanium. Barriers for holes were 0.7 eV too high on average, and Al₂O₃'s and HfO₂'s on silicon 0.9 to 2.3 eV too high. Nine of the alloy channels weren't compared, SiGe among them. The channel's gap, which the barrier for electrons subtracts, is unchecked, as are the density, the permittivity and the bonds.", "properties": {}}, "caveats": ["The potential feels no long-range field, and it sets where the ions near the interface end up, and so the interface's dipole. Melting eight pairs again in r²SCAN moved their mean barriers by up to 0.7 eV, and the standard errors leave that out.", "A stack has a gap if r²SCAN gives it over 0.3 eV at its one k-point. The others are averaged in, and the mean is unsound if they are the majority.", "By our own rule, a cell is partly crystallised if its cations' strongest Bragg peak is over half a perfect crystal's. Glassy ones have 0.15 to 0.4 of it, and some lie between.", "The hybrid's gaps of these glasses can miss those of real films by about 2 eV either way. Silica's is 9.9 eV against a measured 8.9 (Afanas'ev and Stesmans, 2000)."], "this_stack": {"electron_barrier_ev": 2.173, "hole_barrier_ev": 3.36, "r2scan_gap_at_one_k_point_ev": 1.054}, "mean_of_all_stacks": {"electron_barrier_ev": 2.213, "hole_barrier_ev": 3.32, "percent_with_a_gap": 100.0}, "partly_crystallised": false, "strongest_bragg_peak_of_the_cations": 0.21, "mean_atom_of_the_channel_faces": {"bonds_to_insulator_anions": 1.938, "bonds_to_insulator_cations": 0.25, "bonds_along_the_face": 0.0, "share_with_under_four_bonds": 0.062}, "largest_force_left_ev_angstrom": 0.031, "quench_ps": 13.8, "structure_from_learned_potential": {"lattice_angstrom": [[12.272, 0.0, 0.0], [0.0, 12.272, 0.0], [0.0, 0.0, 33.593]], "sites_fractional": [["Ga", 0.936, 0.9745, 0.4612], ["Ga", 0.2417, 0.2698, 0.477], ["Ga", 0.9585, 0.4617, 0.4587], ["Ga", 0.2731, 0.7629, 0.4619], ["Ga", 0.4611, 0.9748, 0.4567], ["Ga", 0.7539, 0.2691, 0.4637], ["Ga", 0.551, 0.5424, 0.4539], ["Ga", 0.7473, 0.7538, 0.4554], ["Sb", 0.1202, 0.3656, 0.4177], ["Sb", 0.363, 0.1368, 0.4186], ["Sb", 0.1166, 0.8769, 0.4205], ["Sb", 0.3794, 0.6263, 0.4135], ["Sb", 0.6291, 0.3769, 0.4118], ["Sb", 0.8604, 0.1274, 0.4126], ["Sb", 0.6162, 0.8767, 0.4114], ["Sb", 0.8741, 0.621, 0.4127], ["Ga", 0.9985, 0.2436, 0.3675], ["Ga", 0.2462, 0.0031, 0.3704], ["Ga", 0.0042, 0.7507, 0.3687], ["Ga", 0.2482, 0.4964, 0.3689], ["Ga", 0.4956, 0.2452, 0.3682], ["Ga", 0.7443, 0.9987, 0.3657], ["Ga", 0.4985, 0.7494, 0.3652], ["Ga", 0.7516, 0.5003, 0.3652], ["Sb", 0.125, 0.125, 0.3196], ["Sb", 0.375, 0.375, 0.3196], ["Sb", 0.125, 0.625, 0.3196], ["Sb", 0.375, 0.875, 0.3196], ["Sb", 0.625, 0.125, 0.3196], ["Sb", 0.875, 0.375, 0.3196], ["Sb", 0.625, 0.625, 0.3196], ["Sb", 0.875, 0.875, 0.3196], ["Ga", 0.0, 0.0, 0.274], ["Ga", 0.25, 0.25, 0.274], ["Ga", 0.0, 0.5, 0.274], ["Ga", 0.25, 0.75, 0.274], ["Ga", 0.5, 0.0, 0.274], ["Ga", 0.75, 0.25, 0.274], ["Ga", 0.5, 0.5, 0.274], ["Ga", 0.75, 0.75, 0.274], ["Sb", 0.125, 0.375, 0.2283], ["Sb", 0.375, 0.125, 0.2283], ["Sb", 0.125, 0.875, 0.2283], ["Sb", 0.375, 0.625, 0.2283], ["Sb", 0.625, 0.375, 0.2283], ["Sb", 0.875, 0.125, 0.2283], ["Sb", 0.625, 0.875, 0.2283], ["Sb", 0.875, 0.625, 0.2283], ["Ga", 0.0, 0.25, 0.1827], ["Ga", 0.25, 0.0, 0.1827], ["Ga", 0.0, 0.75, 0.1827], ["Ga", 0.25, 0.5, 0.1827], ["Ga", 0.5, 0.25, 0.1827], ["Ga", 0.75, 0.0, 0.1827], ["Ga", 0.5, 0.75, 0.1827], ["Ga", 0.75, 0.5, 0.1827], ["Sb", 0.125, 0.125, 0.137], ["Sb", 0.375, 0.375, 0.137], ["Sb", 0.125, 0.625, 0.137], ["Sb", 0.375, 0.875, 0.137], ["Sb", 0.625, 0.125, 0.137], ["Sb", 0.875, 0.375, 0.137], ["Sb", 0.625, 0.625, 0.137], ["Sb", 0.875, 0.875, 0.137], ["Ga", 0.0044, 0.9975, 0.0903], ["Ga", 0.2623, 0.239, 0.0917], ["Ga", 0.9989, 0.501, 0.0924], ["Ga", 0.2536, 0.7501, 0.0899], ["Ga", 0.5012, 0.9996, 0.0893], ["Ga", 0.7554, 0.2477, 0.0884], ["Ga", 0.5084, 0.4935, 0.0897], ["Ga", 0.7516, 0.7491, 0.0924], ["Sb", 0.1305, 0.37, 0.0525], ["Sb", 0.3918, 0.129, 0.0407], ["Sb", 0.1339, 0.8777, 0.0434], ["Sb", 0.3788, 0.6187, 0.0442], ["Sb", 0.645, 0.3832, 0.0407], ["Sb", 0.8907, 0.1263, 0.0424], ["Sb", 0.6362, 0.8741, 0.0427], ["Sb", 0.8792, 0.6312, 0.047], ["Ga", 0.0468, 0.2366, 0.9989], ["Ga", 0.2365, 0.0286, 0.999], ["Ga", 0.9947, 0.7606, 0.0002], ["Ga", 0.2752, 0.4587, 0.0058], ["Ga", 0.5035, 0.2819, 0.9948], ["Ga", 0.7939, 0.9707, 0.9996], ["Ga", 0.5533, 0.697, 0.0089], ["Ga", 0.7588, 0.5314, 0.9923], ["O", 0.2897, 0.1459, 0.6736], ["O", 0.0131, 0.7492, 0.5946], ["O", 0.3276, 0.6862, 0.8146], ["O", 0.2748, 0.3902, 0.5135], ["Sc", 0.1547, 0.723, 0.8126], ["O", 0.2021, 0.6038, 0.5704], ["Sc", 0.0382, 0.2594, 0.6072], ["Sc", 0.4299, 0.3845, 0.5381], ["O", 0.3667, 0.4098, 0.6686], ["O", 0.326, 0.2307, 0.9064], ["Sc", 0.0374, 0.49, 0.9555], ["Sc", 0.5518, 0.4795, 0.834], ["O", 0.6744, 0.5004, 0.8899], ["Sc", 0.4377, 0.6643, 0.6023], ["Sc", 0.4447, 0.8691, 0.5385], ["Sc", 0.8502, 0.9183, 0.5399], ["O", 0.5268, 0.0131, 0.9048], ["O", 0.066, 0.8616, 0.9184], ["Sc", 0.5713, 0.6189, 0.9118], ["O", 0.8555, 0.9342, 0.8807], ["O", 0.5618, 0.2548, 0.945], ["Sc", 0.1105, 0.4524, 0.8546], ["Sc", 0.3502, 0.4186, 0.925], ["O", 0.9463, 0.9315, 0.5917], ["O", 0.9138, 0.1597, 0.6003], ["O", 0.6565, 0.4096, 0.6405], ["Sc", 0.2288, 0.8786, 0.901], ["Sc", 0.2779, 0.2871, 0.643], ["O", 0.7795, 0.0248, 0.9488], ["Sc", 0.3318, 0.5549, 0.7765], ["O", 0.2212, 0.5076, 0.7332], ["B", 0.9334, 0.3948, 0.806], ["Sc", 0.3906, 0.0466, 0.703], ["B", 0.9688, 0.9109, 0.6864], ["Sc", 0.6523, 0.3338, 0.899], ["Sc", 0.7464, 0.8095, 0.6832], ["B", 0.6067, 0.1234, 0.6426], ["O", 0.9445, 0.0114, 0.6741], ["O", 0.27, 0.4511, 0.873], ["O", 0.4167, 0.5669, 0.9256], ["O", 0.5747, 0.8098, 0.7776], ["Sc", 0.3471, 0.3196, 0.8431], ["O", 0.8238, 0.3274, 0.8862], ["O", 0.3044, 0.0364, 0.7554], ["O", 0.0372, 0.6616, 0.9621], ["Sc", 0.6775, 0.5647, 0.6646], ["Sc", 0.4809, 0.171, 0.8974], ["O", 0.339, 0.944, 0.6625], ["O", 0.0892, 0.2917, 0.8712], ["O", 0.8332, 0.7234, 0.7344], ["Sc", 0.2489, 0.5214, 0.6749], ["Sc", 0.0041, 0.4873, 0.6436], ["O", 0.3456, 0.0167, 0.5861], ["O", 0.1259, 0.8856, 0.6199], ["O", 0.9131, 0.8195, 0.6707], ["O", 0.5011, 0.6179, 0.8571], ["O", 0.1864, 0.1781, 0.6055], ["O", 0.555, 0.9378, 0.5744], ["O", 0.8677, 0.6774, 0.8895], ["O", 0.4416, 0.1689, 0.8347], ["O", 0.6505, 0.3326, 0.8249], ["O", 0.5285, 0.4791, 0.5034], ["Sc", 0.8363, 0.0306, 0.6271], ["Sc", 0.0819, 0.5121, 0.7614], ["Sc", 0.7091, 0.9516, 0.792], ["O", 0.0208, 0.8158, 0.8296], ["Sc", 0.8532, 0.6638, 0.5906], ["Sc", 0.5032, 0.8765, 0.8719], ["O", 0.9057, 0.8743, 0.9822], ["O", 0.3153, 0.7564, 0.5671], ["O", 0.2208, 0.8385, 0.777], ["O", 0.9578, 0.5338, 0.5911], ["O", 0.0408, 0.364, 0.7946], ["O", 0.1673, 0.5505, 0.8098], ["O", 0.2588, 0.9882, 0.9466], ["Sc", 0.7856, 0.2235, 0.8346], ["O", 0.6664, 0.1744, 0.8795], ["O", 0.0439, 0.8789, 0.7156], ["Sc", 0.1378, 0.4692, 0.5379], ["O", 0.7588, 0.0389, 0.5637], ["Sc", 0.912, 0.7754, 0.7853], ["Sc", 0.7796, 0.2987, 0.6255], ["Sc", 0.9696, 0.9788, 0.8334], ["O", 0.471, 0.2253, 0.5345], ["Sc", 0.9635, 0.2435, 0.903], ["O", 0.7772, 0.785, 0.5607], ["O", 0.8523, 0.4982, 0.9519], ["O", 0.6487, 0.6488, 0.4788], ["O", 0.64, 0.5358, 0.7866], ["O", 0.3878, 0.3749, 0.9842], ["Sc", 0.5923, 0.1057, 0.543], ["O", 0.5593, 0.1303, 0.6056], ["O", 0.6979, 0.1133, 0.7989], ["O", 0.5941, 0.2931, 0.7491], ["O", 0.6713, 0.9108, 0.7306], ["O", 0.2269, 0.0205, 0.8695], ["O", 0.8476, 0.3355, 0.7919], ["Sc", 0.8472, 0.5116, 0.8896], ["O", 0.8001, 0.3161, 0.5678], ["O", 0.9271, 0.3445, 0.6443], ["Sc", 0.985, 0.6974, 0.704], ["O", 0.0438, 0.3502, 0.5597], ["O", 0.2359, 0.6779, 0.5062], ["Sc", 0.1994, 0.1246, 0.9178], ["O", 0.4125, 0.4323, 0.8046], ["B", 0.5729, 0.8662, 0.7413], ["O", 0.4889, 0.3598, 0.8802], ["O", 0.8591, 0.366, 0.4855], ["O", 0.0411, 0.6768, 0.7628], ["O", 0.7709, 0.7399, 0.8115], ["O", 0.0113, 0.5128, 0.5068], ["O", 0.8695, 0.9365, 0.7908], ["O", 0.2409, 0.2205, 0.8154], ["O", 0.7169, 0.9162, 0.6401], ["O", 0.7661, 0.5561, 0.5551], ["Sc", 0.327, 0.1692, 0.5599], ["O", 0.7598, 0.4885, 0.7168], ["Sc", 0.3143, 0.062, 0.8182], ["O", 0.513, 0.0011, 0.5069], ["O", 0.932, 0.1506, 0.8443], ["O", 0.473, 0.8782, 0.7235], ["O", 0.0041, 0.3195, 0.9559], ["O", 0.0902, 0.0482, 0.7971], ["O", 0.9319, 0.044, 0.5107], ["O", 0.6253, 0.77, 0.9006], ["Sc", 0.083, 0.2086, 0.8171], ["Sc", 0.2294, 0.0255, 0.6295], ["Sc", 0.6501, 0.8175, 0.5969], ["Sc", 0.942, 0.9634, 0.9302], ["Sc", 0.0286, 0.708, 0.9025], ["Sc", 0.6173, 0.5906, 0.5354], ["O", 0.1518, 0.4009, 0.6453], ["Sc", 0.8863, 0.4399, 0.5454], ["O", 0.7276, 0.6941, 0.6316], ["O", 0.6284, 0.6952, 0.7053], ["O", 0.3737, 0.7976, 0.8971], ["O", 0.3143, 0.6607, 0.6477], ["B", 0.2526, 0.6814, 0.5456], ["O", 0.5154, 0.5806, 0.6523], ["O", 0.8688, 0.5762, 0.6689], ["Sc", 0.1726, 0.7157, 0.6189], ["O", 0.3775, 0.859, 0.4819], ["O", 0.93, 0.4805, 0.8314], ["O", 0.6351, 0.6142, 0.975], ["O", 0.0269, 0.5233, 0.8991], ["Sc", 0.4919, 0.4236, 0.6295], ["O", 0.7102, 0.1855, 0.5067], ["Sc", 0.8473, 0.165, 0.5422], ["O", 0.537, 0.0756, 0.6711], ["Sc", 0.387, 0.8095, 0.7791], ["B", 0.025, 0.8591, 0.6019], ["O", 0.4132, 0.9239, 0.8231], ["O", 0.1635, 0.1546, 0.9817], ["O", 0.4819, 0.5121, 0.578], ["O", 0.2046, 0.4708, 0.9577], ["O", 0.7148, 0.1534, 0.6479], ["Sc", 0.6921, 0.0233, 0.8976], ["O", 0.0998, 0.6265, 0.6644], ["O", 0.6599, 0.924, 0.8484], ["O", 0.5016, 0.7988, 0.6335], ["Sc", 0.7622, 0.7903, 0.8685], ["Sc", 0.4637, 0.7152, 0.6874], ["B", 0.8613, 0.5163, 0.704], ["O", 0.1797, 0.7121, 0.8755], ["O", 0.376, 0.3163, 0.5957], ["Sc", 0.4738, 0.9732, 0.6245], ["Sc", 0.5685, 0.2115, 0.7963], ["O", 0.3985, 0.6665, 0.7396], ["O", 0.9589, 0.4981, 0.7218], ["O", 0.0262, 0.0995, 0.9196], ["Sc", 0.6838, 0.6781, 0.7641], ["O", 0.2373, 0.1634, 0.5131], ["Sc", 0.7022, 0.396, 0.7649], ["Sc", 0.1545, 0.9633, 0.7524], ["O", 0.8404, 0.8587, 0.481], ["O", 0.5375, 0.7264, 0.5569], ["Sc", 0.3419, 0.6446, 0.8759]]}, "structure_after_r2scan": {"lattice_angstrom": [[12.272, 0.0, 0.0], [0.0, 12.272, 0.0], [0.0, 0.0, 33.593]], "sites_fractional": [["Ga", 0.9272, 0.9798, 0.4592], ["Ga", 0.2276, 0.2771, 0.476], ["Ga", 0.9525, 0.4662, 0.4567], ["Ga", 0.265, 0.7691, 0.4574], ["Ga", 0.4588, 0.9791, 0.4518], ["Ga", 0.7459, 0.2757, 0.4618], ["Ga", 0.5428, 0.5455, 0.4516], ["Ga", 0.7403, 0.7562, 0.4535], ["Sb", 0.1132, 0.3699, 0.4164], ["Sb", 0.3575, 0.1427, 0.4175], ["Sb", 0.1097, 0.8829, 0.4193], ["Sb", 0.3739, 0.6292, 0.4117], ["Sb", 0.6233, 0.3818, 0.4101], ["Sb", 0.8543, 0.132, 0.4114], ["Sb", 0.6126, 0.8788, 0.4087], ["Sb", 0.8699, 0.6247, 0.4119], ["Ga", 0.997, 0.2428, 0.3668], ["Ga", 0.2444, 0.0042, 0.37], ["Ga", 0.0033, 0.7513, 0.3681], ["Ga", 0.2468, 0.496, 0.3681], ["Ga", 0.4939, 0.245, 0.3675], ["Ga", 0.7444, 0.9991, 0.3645], ["Ga", 0.4968, 0.7478, 0.3639], ["Ga", 0.7513, 0.5008, 0.3645], ["Sb", 0.125, 0.125, 0.3196], ["Sb", 0.375, 0.375, 0.3196], ["Sb", 0.125, 0.625, 0.3196], ["Sb", 0.375, 0.875, 0.3196], ["Sb", 0.625, 0.125, 0.3196], ["Sb", 0.875, 0.375, 0.3196], ["Sb", 0.625, 0.625, 0.3196], ["Sb", 0.875, 0.875, 0.3196], ["Ga", 0.0, 0.0, 0.274], ["Ga", 0.25, 0.25, 0.274], ["Ga", 0.0, 0.5, 0.274], ["Ga", 0.25, 0.75, 0.274], ["Ga", 0.5, 0.0, 0.274], ["Ga", 0.75, 0.25, 0.274], ["Ga", 0.5, 0.5, 0.274], ["Ga", 0.75, 0.75, 0.274], ["Sb", 0.125, 0.375, 0.2283], ["Sb", 0.375, 0.125, 0.2283], ["Sb", 0.125, 0.875, 0.2283], ["Sb", 0.375, 0.625, 0.2283], ["Sb", 0.625, 0.375, 0.2283], ["Sb", 0.875, 0.125, 0.2283], ["Sb", 0.625, 0.875, 0.2283], ["Sb", 0.875, 0.625, 0.2283], ["Ga", 0.0, 0.25, 0.1827], ["Ga", 0.25, 0.0, 0.1827], ["Ga", 0.0, 0.75, 0.1827], ["Ga", 0.25, 0.5, 0.1827], ["Ga", 0.5, 0.25, 0.1827], ["Ga", 0.75, 0.0, 0.1827], ["Ga", 0.5, 0.75, 0.1827], ["Ga", 0.75, 0.5, 0.1827], ["Sb", 0.125, 0.125, 0.137], ["Sb", 0.375, 0.375, 0.137], ["Sb", 0.125, 0.625, 0.137], ["Sb", 0.375, 0.875, 0.137], ["Sb", 0.625, 0.125, 0.137], ["Sb", 0.875, 0.375, 0.137], ["Sb", 0.625, 0.625, 0.137], ["Sb", 0.875, 0.875, 0.137], ["Ga", 0.0026, 0.9987, 0.0899], ["Ga", 0.2598, 0.2406, 0.0914], ["Ga", 0.9969, 0.5023, 0.0922], ["Ga", 0.2516, 0.7519, 0.0898], ["Ga", 0.4991, 0.0011, 0.0889], ["Ga", 0.753, 0.2496, 0.0881], ["Ga", 0.5062, 0.4953, 0.0896], ["Ga", 0.7488, 0.7513, 0.0923], ["Sb", 0.1237, 0.3679, 0.0513], ["Sb", 0.3851, 0.1285, 0.0394], ["Sb", 0.1289, 0.8768, 0.0423], ["Sb", 0.3729, 0.6172, 0.0435], ["Sb", 0.638, 0.3827, 0.0394], ["Sb", 0.8852, 0.1257, 0.0415], ["Sb", 0.6317, 0.8737, 0.0418], ["Sb", 0.8724, 0.6296, 0.0465], ["Ga", 0.0372, 0.2362, 0.9973], ["Ga", 0.2281, 0.0291, 0.9977], ["Ga", 0.9855, 0.7611, 0.0], ["Ga", 0.2664, 0.4595, 0.0049], ["Ga", 0.4922, 0.282, 0.9941], ["Ga", 0.7865, 0.9713, 0.9987], ["Ga", 0.5468, 0.6976, 0.0091], ["Ga", 0.7484, 0.5319, 0.9916], ["O", 0.2758, 0.1548, 0.6722], ["O", 0.997, 0.7594, 0.5918], ["O", 0.315, 0.6849, 0.8119], ["O", 0.2619, 0.3966, 0.513], ["Sc", 0.1411, 0.7241, 0.811], ["O", 0.1907, 0.6206, 0.5669], ["Sc", 0.0219, 0.2693, 0.6058], ["Sc", 0.4188, 0.3893, 0.536], ["O", 0.3519, 0.4214, 0.666], ["O", 0.3116, 0.2319, 0.904], ["Sc", 0.0249, 0.4896, 0.9553], ["Sc", 0.5365, 0.4795, 0.8332], ["O", 0.6597, 0.5006, 0.8888], ["Sc", 0.4256, 0.6719, 0.5995], ["Sc", 0.4473, 0.8614, 0.5309], ["Sc", 0.8384, 0.925, 0.5376], ["O", 0.5148, 0.0145, 0.9026], ["O", 0.053, 0.8616, 0.9156], ["Sc", 0.5572, 0.6193, 0.9113], ["O", 0.8425, 0.9344, 0.8791], ["O", 0.5481, 0.2552, 0.9435], ["Sc", 0.0966, 0.4555, 0.8537], ["Sc", 0.3337, 0.4177, 0.9242], ["O", 0.9334, 0.9428, 0.5891], ["O", 0.8966, 0.1694, 0.5985], ["O", 0.6427, 0.4184, 0.6373], ["Sc", 0.2164, 0.8785, 0.9], ["Sc", 0.2634, 0.2973, 0.642], ["O", 0.769, 0.0237, 0.9474], ["Sc", 0.3162, 0.5536, 0.7741], ["O", 0.2036, 0.5081, 0.7311], ["B", 0.9193, 0.3967, 0.8037], ["Sc", 0.3753, 0.0524, 0.7011], ["B", 0.9554, 0.9172, 0.684], ["Sc", 0.6384, 0.3344, 0.8991], ["Sc", 0.7317, 0.816, 0.6818], ["B", 0.5905, 0.128, 0.6395], ["O", 0.9317, 0.0176, 0.6714], ["O", 0.2556, 0.4514, 0.8714], ["O", 0.4024, 0.5657, 0.9237], ["O", 0.5595, 0.8069, 0.7751], ["Sc", 0.3319, 0.319, 0.8421], ["O", 0.8097, 0.3294, 0.8845], ["O", 0.2887, 0.0397, 0.7534], ["O", 0.0251, 0.6616, 0.9611], ["Sc", 0.663, 0.5724, 0.6627], ["Sc", 0.4674, 0.1722, 0.8959], ["O", 0.321, 0.9512, 0.6609], ["O", 0.0722, 0.2955, 0.8683], ["O", 0.8203, 0.7292, 0.7324], ["Sc", 0.235, 0.5321, 0.6734], ["Sc", 0.9893, 0.4959, 0.6428], ["O", 0.3253, 0.0355, 0.5872], ["O", 0.1117, 0.8937, 0.6171], ["O", 0.8991, 0.8257, 0.6688], ["O", 0.4875, 0.6185, 0.856], ["O", 0.1696, 0.1912, 0.6049], ["O", 0.5349, 0.9414, 0.571], ["O", 0.8555, 0.678, 0.8873], ["O", 0.4271, 0.1694, 0.833], ["O", 0.6365, 0.3356, 0.822], ["O", 0.5197, 0.4804, 0.5007], ["Sc", 0.8215, 0.0392, 0.6251], ["Sc", 0.0654, 0.5139, 0.7596], ["Sc", 0.6942, 0.9579, 0.7902], ["O", 0.008, 0.8194, 0.8272], ["Sc", 0.8405, 0.6716, 0.5892], ["Sc", 0.4912, 0.8775, 0.87], ["O", 0.8974, 0.8746, 0.9809], ["O", 0.3156, 0.765, 0.56], ["O", 0.208, 0.8405, 0.7757], ["O", 0.9498, 0.5429, 0.5891], ["O", 0.0252, 0.3648, 0.791], ["O", 0.1528, 0.5514, 0.8074], ["O", 0.2478, 0.9872, 0.945], ["Sc", 0.7708, 0.2276, 0.8329], ["O", 0.6534, 0.1764, 0.8779], ["O", 0.0318, 0.885, 0.7127], ["Sc", 0.1254, 0.479, 0.5378], ["O", 0.7447, 0.0444, 0.5613], ["Sc", 0.8968, 0.7764, 0.7847], ["Sc", 0.7646, 0.3058, 0.6228], ["Sc", 0.9549, 0.9803, 0.8326], ["O", 0.4536, 0.2279, 0.5317], ["Sc", 0.9497, 0.2447, 0.9012], ["O", 0.7655, 0.7933, 0.5593], ["O", 0.8404, 0.4985, 0.9505], ["O", 0.6391, 0.6523, 0.4765], ["O", 0.6204, 0.5371, 0.7844], ["O", 0.3767, 0.3742, 0.9823], ["Sc", 0.5778, 0.1094, 0.5397], ["O", 0.5455, 0.1326, 0.6022], ["O", 0.6824, 0.1184, 0.7971], ["O", 0.5788, 0.2955, 0.7468], ["O", 0.6551, 0.9139, 0.7294], ["O", 0.2161, 0.0187, 0.868], ["O", 0.8322, 0.3394, 0.7896], ["Sc", 0.8335, 0.5123, 0.889], ["O", 0.7866, 0.3244, 0.5651], ["O", 0.9113, 0.3539, 0.6418], ["Sc", 0.9728, 0.7067, 0.7031], ["O", 0.0302, 0.3581, 0.5578], ["O", 0.2241, 0.6878, 0.5018], ["Sc", 0.1864, 0.1228, 0.9165], ["O", 0.3971, 0.4321, 0.8033], ["B", 0.5576, 0.8666, 0.7398], ["O", 0.477, 0.3572, 0.8779], ["O", 0.8519, 0.3719, 0.483], ["O", 0.0279, 0.6808, 0.7612], ["O", 0.7571, 0.7355, 0.81], ["O", 0.0029, 0.5193, 0.5047], ["O", 0.8534, 0.9373, 0.7899], ["O", 0.2258, 0.2204, 0.814], ["O", 0.7044, 0.9232, 0.6383], ["O", 0.758, 0.5639, 0.5528], ["Sc", 0.3072, 0.1811, 0.559], ["O", 0.7447, 0.4987, 0.7161], ["Sc", 0.3011, 0.0619, 0.8168], ["O", 0.5169, 0.9984, 0.5015], ["O", 0.9162, 0.1528, 0.842], ["O", 0.4582, 0.8797, 0.7216], ["O", 0.9931, 0.3187, 0.9539], ["O", 0.0755, 0.0495, 0.7958], ["O", 0.9176, 0.0515, 0.5083], ["O", 0.6109, 0.771, 0.8982], ["Sc", 0.0672, 0.2108, 0.815], ["Sc", 0.2116, 0.0379, 0.6294], ["Sc", 0.6376, 0.8263, 0.5951], ["Sc", 0.9303, 0.9633, 0.929], ["Sc", 0.016, 0.7061, 0.9021], ["Sc", 0.6075, 0.5912, 0.5335], ["O", 0.1376, 0.4126, 0.6432], ["Sc", 0.8766, 0.447, 0.5434], ["O", 0.7113, 0.7022, 0.6294], ["O", 0.6137, 0.7009, 0.7029], ["O", 0.3604, 0.7977, 0.8938], ["O", 0.2989, 0.6691, 0.6435], ["B", 0.2443, 0.6935, 0.541], ["O", 0.5011, 0.5892, 0.6491], ["O", 0.8487, 0.5822, 0.6657], ["Sc", 0.1547, 0.7239, 0.6166], ["O", 0.3745, 0.8623, 0.4751], ["O", 0.9176, 0.4821, 0.8293], ["O", 0.6249, 0.6157, 0.9735], ["O", 0.0127, 0.5227, 0.8985], ["Sc", 0.478, 0.4321, 0.6273], ["O", 0.698, 0.1921, 0.5041], ["Sc", 0.833, 0.1712, 0.54], ["O", 0.5195, 0.081, 0.6677], ["Sc", 0.3726, 0.8088, 0.7773], ["B", 0.0106, 0.8689, 0.5995], ["O", 0.402, 0.9247, 0.8203], ["O", 0.1514, 0.1521, 0.9791], ["O", 0.4706, 0.5181, 0.5752], ["O", 0.1928, 0.4703, 0.9567], ["O", 0.6981, 0.1602, 0.645], ["Sc", 0.6801, 0.0244, 0.8964], ["O", 0.0846, 0.6368, 0.6621], ["O", 0.6478, 0.9255, 0.8463], ["O", 0.4864, 0.8058, 0.6307], ["Sc", 0.7485, 0.7905, 0.8669], ["Sc", 0.4485, 0.7223, 0.685], ["B", 0.8446, 0.5262, 0.7017], ["O", 0.1653, 0.7091, 0.8732], ["O", 0.3621, 0.3248, 0.5939], ["Sc", 0.4531, 0.9796, 0.6209], ["Sc", 0.5527, 0.2162, 0.7947], ["O", 0.3783, 0.6662, 0.7353], ["O", 0.945, 0.5094, 0.7176], ["O", 0.0144, 0.0989, 0.9153], ["Sc", 0.6703, 0.6775, 0.7623], ["O", 0.2185, 0.1704, 0.5116], ["Sc", 0.686, 0.3988, 0.7632], ["Sc", 0.1409, 0.9655, 0.7514], ["O", 0.8331, 0.8633, 0.4783], ["O", 0.5337, 0.7288, 0.5543], ["Sc", 0.3288, 0.6435, 0.8743]]}, "definitions": "The barrier for holes is the channel's valence edge less the insulator's, and that for electrons is the insulator's conduction edge less the channel's. By our own rule, the glass's valence edge passes over one filled level for every 20 anions, which in oxides usually puts it 0.2 to 0.7 eV under the highest, and with nitrogen can put it further. Its conduction edge passes over up to as many empty levels that are spread over fewer than ten atoms.", "run_times": ["r²SCAN and HSE06 on the channel's crystal in our DFT code (8 atoms): 64 s on 16 vCPUs (AMD EPYC).", "melt, quench and vibrations of the glass with PET-MAD, 6 runs (105 atoms): 1,580 to 1,895 s each on 4 vCPUs (AMD EPYC).", "r²SCAN relaxation of the glass in our DFT code, 6 runs (105 atoms): 182 to 604 s each on 16 vCPUs (AMD EPYC, Intel Xeon).", "levels of the glass in our DFT code, once with HSE06 and twice with dielectric-dependent PBE0, 6 runs (105 atoms): 257 to 541 s each on 16 vCPUs (AMD EPYC, Intel Xeon).", "melt and quench of the insulator on the channel with PET-MAD, 10 runs (265 atoms): 1,085 to 3,326 s each on 16 vCPUs (AMD EPYC, Intel Xeon).", "r²SCAN relaxation of the stack in our DFT code, 10 runs (265 atoms): 311 to 919 s each on 16 vCPUs (AMD EPYC, Intel Xeon)."]}